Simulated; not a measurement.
{"formula": "Ba2Ti2Fe2As4O", "space_group": "I4/mmm", "property": "relaxed structure and formation energy", "method": {"name": "r²SCAN", "program": "dft", "known_error": "On magnetic metals in our tests, it missed measured formation enthalpies by 0.08 eV per atom and volumes by 2% on average. Its competing phases and elements may have used any of our builds. Put on one zero, their energies agreed within 0.13 meV per atom in nine of ten, but about one magnetic run in fifty ended in another state."}, "notes": ["The hull is built from a list of measured and predicted phases of these elements, in the same method. Most of those were relaxed by a learned potential and then loosely by DFT, which in a few left the potential's cell as it was.", "In our tests the cohesive energies of 22 transition metals missed by 0.4 eV per atom on average, and a compound carries its elements' errors in proportion.", "The states at the Fermi level are averaged over about 0.1 eV.", "A label such as As1 counts that element's sites, in the structure's order.", "Our list of phases has no other structure of this formula, so none was compared.", "In square sheets of Fe in tetrahedra, r²SCAN gives moments that are too large, and often a gap. Real crystals with such sheets are mostly metals, with smaller moments or, as in FeSe and LiFeAs, no magnetic order.", "r²SCAN can give a metal moments that are too large, or that the real one lacks, and can choose the wrong order."], "caution": "Some of these results are doubtful; see the notes after them.", "values": {"formation_energy_eV_per_atom": -1.299, "energy_above_hull_meV_per_atom": 1, "cohesive_energy_eV_per_atom": 4.67, "band_gap_eV": 0.0, "states_at_fermi_level_per_eV_per_atom": 0.21, "unenhanced_sommerfeld_coefficient_mJ_per_K2_per_mol_of_atoms": 0.5, "density_g_per_cm3": 5.81, "volume_Å3_per_atom": 20.74, "magnetic_order": "ferrimagnetic", "kind_of_order_is_decided_in_this_method": true, "net_moment_μB_per_formula_unit": 1.25, "dimensions_of_bonding": 3, "is_polar": false, "nearest_neighbours_Å": {"Ti–O": 2.02, "Fe–As": 2.44, "Ti–As": 2.69, "Ba–As": 3.43}, "neighbours": {"Ba": "8 As (4 at 3.43 and 4 at 3.45 Å) and 1 O at 3.68 Å", "Ti": "2 O at 2.02 Å (180° apart), 4 As at 2.69 Å and 4 Ti at 2.86 Å [TiO₂As₄ octahedron, angles 83 to 97°]", "Fe": "4 As at 2.44 Å and 4 Fe at 2.86 Å [FeAs₄ tetrahedron]", "As1": "4 Fe at 2.44 Å and 4 Ba at 3.45 Å", "As2": "4 Ti at 2.69 Å and 4 Ba at 3.43 Å", "O": "4 Ti at 2.02 Å and 2 Ba at 3.68 Å"}, "shortest_distances_of_other_pairs_Å": {"Ba–Fe": 3.86}, "lowest_mixture_of_other_formulas": [{"formula": "BaTi2As2O", "space_group": "P4/mmm", "share_of_atoms": 0.545, "formation_energy_eV_per_atom": -1.813, "structure_is_from": "the Materials Project"}, {"formula": "BaFe2As2", "space_group": "I4/mmm", "share_of_atoms": 0.455, "formation_energy_eV_per_atom": -0.684, "structure_is_from": "the Materials Project"}], "energy_above_that_mixture_meV_per_atom": 1}, "measured": ["Measured at 298 K: a = 4.028 Å and c = 27.344 Å (Sun et al., Journal of the American Chemical Society, 2012; COD 4118469). The relaxed volume is 2.8% larger. In the measured cell, the relaxed fractional coordinates put every atom within 0.02 Å of its measured place.", "The measured plasma energy is about 2.68 eV, in the basal plane, at 300 K, from two-Drude fits to optical conductivity, on a single crystal (Wang et al., arXiv:1409.4701, 2014).", "Measured: band gap 0 eV (a metal, no gap).", "Measured: volume 20.16 Å³/atom (298 K, diffraction)."], "structure": {"cell": {"a": 4.043, "c": 27.907}, "sites": [["Ba", "4e", 0, 0, 0.132], ["Ti", "4c", 0, 0.5, 0], ["Fe", "4d", 0, 0.5, 0.25], ["As", "4e", 0, 0, 0.2991], ["As", "4e", 0, 0, 0.4362], ["O", "2a", 0, 0, 0]], "relaxed_in": "r²SCAN", "before_relaxation": {"source": "a measured one from the Crystallography Open Database", "space_group": "I4/mmm", "cell": {"a": 4.028, "c": 27.344}, "sites": [["Ba", "4e", 0, 0, 0.1321], ["Ti", "4c", 0, 0.5, 0], ["Fe", "4d", 0, 0.5, 0.25], ["As", "4e", 0, 0, 0.2996], ["As", "4e", 0, 0, 0.4355], ["O", "2a", 0, 0, 0]]}}, "notes_on_the_results": {"notes": ["DFT reaches this structure both by itself and after a learned potential has taken the relaxation's first steps. No distortion of lower symmetry was looked for, except any that an order of spins or orbitals brings, so the crystal may be unstable against one.", "Through its 8 As and 1 O, Ba shares faces with 4 Ba and 4 Ti, edges with 4 Ba and 4 Fe, and corners with 1 Ba, 8 Ti and 8 Fe. Through its 4 As and 2 O, Ti shares faces with 4 Ba and 4 Ti, edges with 2 Ti, and corners with 8 Ba and 2 Ti (Ti–O–Ti 180°). Through its 4 As, Fe shares edges with 4 Ba and 4 Fe, and corners with 8 Ba and 4 Fe (Fe–As–Fe 112°).", "The formation energy is relative to bcc Ba, ω-Ti (lower in r²SCAN than its usual form), ferromagnetic bcc Fe, black As (not its usual form) and O₂ molecules.", "The relaxed crystal is itself among the listed phases, one from the Materials Project, and the Materials Project or the COD lists a sample in its space group.", "In its magnetic order, a distortion strains the crystal by up to 0.7%, which is averaged out in the structure that is given."]}, "run_times": {"relaxation_and_ground_state": ["r²SCAN single point, 6 runs (11 atoms): from 11 s (200 k-points, light settings) to 31 s (256 k-points, spin-polarised, light settings) on 4 vCPUs (Intel Xeon), summing to 2.1 min.", "r²SCAN single point, 10 runs (spin-polarised): from 11 s (11 atoms, 400 k-points) to 48 s (22 atoms, 200 k-points) on 16 vCPUs (AMD EPYC), summing to 4.3 min.", "r²SCAN relaxation, 7 runs: from 12 s (11 atoms, 243 k-points, 6 steps) to 43 s (22 atoms, 200 k-points, spin-polarised, 4 steps) on 16 vCPUs, summing to 2.9 min.", "r²SCAN single point with band energies (22 atoms, 200 k-points, bands at 96 k-points, spin-polarised): 74 s on 16 vCPUs (AMD EPYC).", "Together these used 2.4 vCPU-hours."]}}